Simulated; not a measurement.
{"material": "TiRh3", "structure_type": "space group Pm-3m", "space_group": "Pm-3m (221)", "method": "Plane-wave PAW DFT, on a perfect, fully ordered crystal. r²SCAN, PBEsol and RPBE each relaxed it at 0 K within its space group, and searched its primitive cell for a lower electronic or magnetic state. Each keeps its own lattice. The main method is r²SCAN, whose lattice and moments any further method takes, with no such search. Spin–orbit coupling is left out unless it's named. The linearised Boltzmann equation was solved with harmonic phonons and their couplings from density-functional perturbation theory. It leaves out thermal expansion, anharmonicity, defects, and scattering by other electrons or by spins. A mean resistivity is that of the mean conductivity. A mean free path is the Fermi surface's ρλ over the resistivity, unless it's weighted by the current.", "lab_check": "This method missed its lab check. At room temperature the main method differed from the measured phonon-limited resistivities of 10 compounds by a factor of 1.6 on average (7 too low). Studies of one compound can differ by 70%. It differed from 16 less certain values, most of which include defects' resistance, by a factor of 1.9 on average (15 too low).", "conventional_cell_by_method": {"r²SCAN": {"a_A": 3.8211}, "PBEsol": {"a_A": 3.8}, "RPBE": {"a_A": 3.8737}}, "primitive_cell_in_r²SCAN": {"vectors_A": [[3.8211, 0.0, 0.0], [0.0, 3.8211, 0.0], [0.0, 0.0, 3.8211]], "fractional_sites": [["Ti", 0.0, 0.0, 0.0], ["Rh", 0.0, 0.5, 0.5], ["Rh", 0.5, 0.0, 0.5], ["Rh", 0.5, 0.5, 0.0]]}, "by_method": {"r²SCAN": {"resistivity_uohm_cm": {"295 K": 11.9, "373 K": 15.4, "673 K": 28.5}, "at_295_K": {"mean_free_path_nm": 5.96, "current_weighted_mean_free_path_nm": 7.22}, "on_the_0_K_Fermi_surface": {"electron_phonon_coupling": 0.424, "transport_coupling": 0.438, "log_mean_phonon_meV": 20.5, "squared_plasma_energy_eV2": 38.3}}, "PBEsol": {"resistivity_uohm_cm": {"295 K": 11.2, "373 K": 14.6, "673 K": 27.1}, "at_295_K": {"mean_free_path_nm": 6.13, "current_weighted_mean_free_path_nm": 7.4}, "on_the_0_K_Fermi_surface": {"electron_phonon_coupling": 0.385, "transport_coupling": 0.391, "log_mean_phonon_meV": 21.2, "squared_plasma_energy_eV2": 38.0}}, "RPBE": {"resistivity_uohm_cm": {"295 K": 13.8, "373 K": 17.7, "673 K": 32.4}, "at_295_K": {"mean_free_path_nm": 5.17, "current_weighted_mean_free_path_nm": 6.32}, "on_the_0_K_Fermi_surface": {"electron_phonon_coupling": 0.426, "transport_coupling": 0.435, "log_mean_phonon_meV": 19.2, "squared_plasma_energy_eV2": 34.3}}, "r²SCAN with spin–orbit coupling": {"resistivity_uohm_cm": {"295 K": 12.3, "373 K": 15.9, "673 K": 29.2}, "at_295_K": {"mean_free_path_nm": 5.82, "current_weighted_mean_free_path_nm": 7.05}, "on_the_0_K_Fermi_surface": {"electron_phonon_coupling": 0.424, "transport_coupling": 0.435, "log_mean_phonon_meV": 20.5, "squared_plasma_energy_eV2": 37.3}}}, "mean_resistivity_at_295_K": {"range_across_methods_as_percent_of_their_mean": 21.0, "over_copper's_in_the_same_functional": {"r²SCAN": 7.19, "PBEsol": 6.9, "RPBE": 7.39, "r²SCAN with spin–orbit coupling": 7.41}}, "convergence_in_r²SCAN_at_295_K": {"meshes": {"electrons": [16, 16, 16], "phonons": [4, 4, 4], "scattering": [16, 16, 16]}, "compared_with": "only a scattering mesh of half the divisions", "largest_change_of_the_resistivity_along_an_axis_percent": 0.0}, "run_times": ["r²SCAN relaxation of the crystal, with a search for lower electronic states, in the DFT code (4 atoms): 21 s on 32 vCPUs (Intel Xeon).", "PBEsol relaxation of the crystal, with a search for lower electronic states, in the DFT code (4 atoms): 13 s on 32 vCPUs (AMD EPYC).", "RPBE relaxation of the crystal, with a search for lower electronic states, in the DFT code (4 atoms): 17 s on 32 vCPUs (Intel Xeon).", "r²SCAN phonons and phonon-limited resistivity, in the DFT code, 2 runs (4 atoms): 232 to 406 s each on 32 vCPUs (AMD EPYC, Intel Xeon).", "PBEsol phonons and phonon-limited resistivity, in the DFT code, 2 runs (4 atoms): 371 to 514 s each on 32 vCPUs (AMD EPYC 9755).", "RPBE phonons and phonon-limited resistivity, in the DFT code, 2 runs (4 atoms): 472 to 499 s each on 32 vCPUs (Intel Xeon).", "r²SCAN with spin–orbit coupling phonons and phonon-limited resistivity, in the DFT code, 2 runs (4 atoms): 861 to 3,048 s each on 32 vCPUs (AMD EPYC, AMD EPYC 9755)."]}